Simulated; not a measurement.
{"formula": "MnGa2WO8", "space_group": "Cmmm", "property": "relaxed structure and formation energy", "method": {"name": "r²SCAN+U (U = 1.7 eV on Mn and 3 eV on W)", "program": "dft", "known_error": "On oxides and halides with a U in our tests, it missed measured formation enthalpies by 0.03 eV per atom and volumes by 1% on average. Its competing phases and elements may have used one too. Put on one zero, their energies agreed within 0.13 meV per atom in nine of ten, but about one magnetic run in fifty ended in another state."}, "notes": ["A learned potential took the relaxation's first steps, and DFT finished it. No distortion of lower symmetry was looked for, except any that an order of spins or orbitals brings, so the crystal may be unstable against one.", "The values with spin–orbit coupling rest on a further run, with no atom moved and the spins started along c. All the others leave it out.", "The hull is built from a list of measured and predicted phases of these elements, in the same method. Most of those were relaxed by a learned potential and then loosely by DFT, which in a few left the potential's cell as it was.", "The energies of the metals with a U, and of O₂, F₂ and Cl₂, each have a shift that is fitted to measured formation enthalpies.", "A label such as O1 counts that element's sites, in the structure's order.", "The formation energy is relative to Mn's fitted energy, α-Ga, W's fitted energy and O₂'s fitted energy.", "Our list of phases has no other structure of this formula, so none was compared.", "Its gap is called direct or indirect in the zone of the magnetic cell, which is twice as large as the crystal's primitive cell and folds its bands.", "The formation energy isn't corrected for spin–orbit coupling.", "In our tests on oxides, the gap in r²SCAN with a U missed measured ones by 0.5 eV on average, and was about as often too wide as too narrow.", "r²SCAN+U can choose the wrong magnetic order, or give one to a crystal that really has none."], "values": {"formation_energy_eV_per_atom": -2.057, "energy_above_hull_meV_per_atom": 41, "band_gap_eV": 1.42, "gap_is_direct": true, "least_direct_gap_eV": 1.42, "density_g_per_cm3": 6.87, "volume_Å3_per_atom": 10.2, "magnetic_order": "antiferromagnetic", "kind_of_order_is_decided_in_this_method": true, "net_moment_μB_per_formula_unit": 0.0, "band_gap_with_spin_orbit_eV": 1.42, "dimensions_of_bonding": 3, "is_polar": false, "nearest_neighbours_Å": {"Mn–O": 1.88, "Ga–O": 1.91, "W–O": 1.91}, "neighbours": {"Mn": "6 O (2 at 1.88 and 4 at 1.93 Å) [MnO₆ octahedron, angles 80 to 100°]", "Ga": "6 O (2 at 1.91, 2 at 1.95 and 2 at 2.06 Å) [GaO₆ octahedron, angles 79 to 98°]", "W": "6 O (4 at 1.91 and 2 at 1.92 Å) [WO₆ octahedron, angles 81 to 99°]", "O1": "1 Mn at 1.88 Å and 2 Ga at 1.91 Å", "O2": "1 W at 1.92 Å and 2 Ga at 1.95 Å", "O3": "1 W at 1.91 Å, 1 Mn at 1.93 Å and 1 Ga at 2.06 Å"}, "shortest_distances_of_other_pairs_Å": {"Ga–Ga": 2.83, "Mn–W": 2.93, "Mn–Ga": 3.46, "Ga–W": 3.5}, "lowest_mixture_of_other_formulas": [{"formula": "Ga2O3", "space_group": "C2/m", "share_of_atoms": 0.417, "formation_energy_eV_per_atom": -2.176, "structure_is_from": "the Materials Project"}, {"formula": "WO3", "space_group": "Pbcn", "share_of_atoms": 0.333, "formation_energy_eV_per_atom": -2.2, "structure_is_from": "the Materials Project"}, {"formula": "MnO2", "space_group": "P4_2/mnm", "share_of_atoms": 0.25, "formation_energy_eV_per_atom": -1.836, "structure_is_from": "the Materials Project"}], "energy_above_that_mixture_meV_per_atom": 41}, "structure": {"cell": {"a": 6.316, "b": 6.622, "c": 5.853}, "sites": [["Mn", "2a", 0, 0, 0], ["Ga", "4l", 0, 0.5, 0.242], ["W", "2d", 0, 0, 0.5], ["O", "4g", 0.297, 0, 0], ["O", "4h", 0.3037, 0, 0.5], ["O", "8n", 0, 0.1884, 0.2526]], "relaxed_in": "r²SCAN+U (U = 1.7 eV on Mn and 3 eV on W)", "before_relaxation": {"source": "a calculated one from the Alexandria database", "space_group": "Cmmm", "cell": {"a": 6.409, "b": 6.766, "c": 5.95}, "sites": [["Mn", "2a", 0, 0, 0], ["Ga", "4l", 0, 0.5, 0.2419], ["W", "2d", 0, 0, 0.5], ["O", "4g", 0.299, 0, 0], ["O", "4h", 0.3054, 0, 0.5], ["O", "8n", 0, 0.1878, 0.2529]]}}, "notes_on_the_results": {"notes": ["Through its 6 O, Mn shares edges with 2 W, and corners with 8 Ga. Through its 6 O, Ga shares edges with 2 Ga, and corners with 4 Mn and 4 W. Through its 6 O, W shares edges with 2 Mn, and corners with 8 Ga.", "Occupations of the d shells' natural orbitals, out of 1 for each spin, with U = 1.7 eV on Mn and 3 eV on W: Mn, majority 0.99 × 3, 0.48, 0.47 and minority 0.32, 0.31, 0.16, 0.13, 0.09; W, 0.40 × 2, 0.35, 0.34, 0.26 in both spins."]}, "run_times": {"relaxation_and_ground_state": ["The learned potential PET-OMat, first guess at the structure, which DFT may not use (12 atoms): 10 s on 4 vCPUs (Intel Xeon).", "r²SCAN+U single point, 8 runs: from 6 s (12 atoms, 150 k-points, light settings) to 25 s (12 atoms, 288 k-points, spin-polarised) on 4 vCPUs (AMD EPYC), summing to 2.2 min.", "r²SCAN+U single point, 5 runs (24 atoms, spin-polarised): from 10 s (96 k-points, light settings) to 18 s (144 k-points) on 16 vCPUs (AMD EPYC), summing to 68 s.", "r²SCAN+U relaxation (12 atoms, 150 k-points, spin-polarised, 7 steps): 13 s on 16 vCPUs (AMD EPYC).", "r²SCAN+U single point with band energies, 3 runs (24 atoms, spin-polarised): from 12 s (30 k-points, bands at 11 k-points) to 38 s (144 k-points, bands at 95 k-points) on 16 vCPUs (AMD EPYC), summing to 82 s.", "r²SCAN+U+SOC single point with band energies (24 atoms, 30 k-points, bands at 11 k-points): 95 s on 16 vCPUs (AMD EPYC).", "Together these used 78 vCPU-minutes."]}}